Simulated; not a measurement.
{"formula": "Ce2Pd9Sb3", "space_group": "Cmcm", "property": "a calculation that gave no result", "of": {"calculation": "the analysis of the Fermi level"}, "method": {"name": "the analysis of the Fermi level, for the crystal as relaxed in r²SCAN", "program": "dft"}, "notes": ["The remaining notes are on the crystal's structure and ground state.", "r²SCAN leaves the 4f electron of trivalent Ce at the Fermi level, which can make an insulator a metal. A partly filled 4f shell has several states in r²SCAN, and a calculation can end in one that is up to 0.1 eV per atom above the lowest.", "r²SCAN can give a metal moments that are too large, or that the real one lacks, and can choose the wrong order."], "caution": "The crystal's structure or ground state is in some doubt; see the notes after the results.", "structure": {"cell": {"a": 13.893, "b": 8.086, "c": 9.356}, "sites": [["Ce", "8g", 0.1548, 0.1729, 0.25], ["Pd", "4c", 0, 0.8526, 0.25], ["Pd", "8f", 0, 0.3326, 0.0291], ["Pd", "8g", 0.0974, 0.5393, 0.25], ["Pd", "16h", 0.1709, 0.1729, 0.5865], ["Sb", "4a", 0, 0, 0], ["Sb", "8e", 0.3222, 0, 0]], "relaxed_in": "r²SCAN", "starting_structure": "a measured one from the Crystallography Open Database"}, "ground_state": {"method": "r²SCAN", "program": "dft", "energy_above_hull_meV_per_atom": 0, "magnetic_order": "ferrimagnetic", "kind_of_order_is_decided_in_this_method": false}, "notes_on_the_results": {"notes": ["The DFT code has no result, since this run didn't finish.", "The remaining notes are on the crystal's structure and ground state.", "The magnetic order is undecided, since the lowest states are too close to rank with confidence. Its opposed Ce moments are equal, as in an antiferromagnet, and it counts as ferrimagnetic only because the cell that was calculated lacks the symmetry that relates their sites in the structure that is given.", "A distortion to a lower symmetry shifts atoms by up to 0.01 Å, which is averaged out in the structure that is given."]}, "run_times": {"this_calculation": ["r²SCAN single point with density of states, with its SCF unconverged, 2 runs (56 atoms, 80 k-points, 360-point k-mesh for the density of states, spin-polarised): 2.8 to 4.9 h each on 32 vCPUs (Intel Xeon).", "r²SCAN single point with density of states, out of memory (56 atoms, 80 k-points, 360-point k-mesh for the density of states, spin-polarised): 3 s on 32 vCPUs (Intel Xeon).", "Together these used 245 vCPU-hours."]}}